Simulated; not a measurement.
{"formula": "InGaIrO6", "space_group": "P-31c", "property": "electric field gradients and quadrupole couplings", "method": {"name": "r²SCAN", "program": "dft", "known_error": "These runs use the DFT code's usual PAW data, as the ground state did."}, "notes": ["The gradients are for atoms at rest. Vzz is the tensor's principal value of largest size. A coupling is the size of eQVzz/h, for the isotope's tabulated quadrupole moment Q (Stone, IAEA, INDC(NDS)-0833, 2021).", "Spin–orbit coupling is left out, which can move the gradients at and beside In and Ir. In our tests it moved some heavy elements' by next to nothing, and Bi's in Bi₂Se₃ by over half.", "The gradient at Ir depends on how its open d shell is filled, which spin–orbit coupling, left out here, can change. In our tests on four salts of Fe with nearly degenerate d orbitals, the splittings were mostly 1.6 to 3 times too large.", "The remaining notes are on the crystal's structure and ground state.", "The magnetic orders were compared without spin–orbit coupling, which is strong on Ir, and can change which is lowest.", "r²SCAN can choose the wrong magnetic order, or give one to a crystal that really has none."], "caution": "Some of these results are doubtful; see the notes after them.", "values": {"sites": {"In": {"Vzz_1e21_V_per_m2": -0.82, "asymmetry": 0.71, "isotope": "115In", "quadrupole_coupling_size_MHz": 15.2, "highest_NQR_line_MHz": 2.43}, "Ga": {"Vzz_1e21_V_per_m2": 1.71, "asymmetry": 0.06, "isotope": "69Ga", "quadrupole_coupling_size_MHz": 7.08, "highest_NQR_line_MHz": 3.54}, "Ir": {"Vzz_1e21_V_per_m2": 4.6, "asymmetry": 0.12, "Vzz_axis": "along c", "isotope": "191Ir", "quadrupole_coupling_size_MHz": 90.9, "highest_NQR_line_MHz": 45.5}, "O": {"Vzz_1e21_V_per_m2": 6.84, "asymmetry": 0.86, "isotope": "17O", "quadrupole_coupling_size_MHz": 4.23, "highest_NQR_line_MHz": 1.14}}}, "structure": {"cell": {"a": 5.084, "c": 9.082}, "sites": [["In", "2b", 0, 0, 0], ["Ga", "2c", "1/3", "2/3", 0.25], ["Ir", "2d", "2/3", "1/3", 0.25], ["O", "12i", 0.0061, 0.359, 0.6349]], "relaxed_in": "r²SCAN", "starting_structure": "a calculated one from the Alexandria database"}, "ground_state": {"method": "r²SCAN", "program": "dft", "energy_above_hull_meV_per_atom": 49, "magnetic_order": "antiferromagnetic", "kind_of_order_is_decided_in_this_method": null}, "notes_on_the_results": {"notes": ["By Löwdin's projections in the DFT code, Ir's d orbitals hold 6.56 electrons, and dxy + dx²−y² − (dxz + dyz)/2 − dz² is −0.05, with z along the axis of Vzz. These counts move charge from anions to cations, so they compare only between sites with like neighbours, and to about 0.03 electron. A positive imbalance makes Vzz more positive, but uneven p orbitals, which aren't counted, often outweigh it.", "The gradient at Ir is less sure than the known error says.", "The gradients are those of the magnetic state, whose order, uneven filling of the orbitals or slight distortion can give a site a gradient or an asymmetry that the structure's symmetry forbids. Where it makes a site's atoms differ, the largest is given. Vzz runs from +6.48 to +6.84 at O. An NQR line leaves out the hyperfine field of that order, which would split it.", "Where the asymmetry is near 1, Vzz's sign and axis say little.", "The remaining notes are on the crystal's structure and ground state.", "The magnetic order is undecided, since the states that were compared may fill their orbitals differently.", "Without a U, the gap in r²SCAN of a compound with moments on an open d shell can be several times too narrow.", "We don't give a verdict on whether the magnetic order is decided, which is in doubt."]}, "run_times": {"this_property": ["r²SCAN single point with electric field gradients (36 atoms, 90 k-points, spin-polarised): 46 s on 16 vCPUs (Intel Xeon).", "r²SCAN single point (36 atoms, 90 k-points, spin-polarised): 46 s on 16 vCPUs (AMD EPYC).", "Together these used 25 vCPU-minutes."]}}